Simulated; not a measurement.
{"series": "A molecule parts over two of the surface's atoms (the etchant: HF; the surface: AlN(10-10), with one OH on each top Al and one H on each top N; the atoms to which its halves are drawn: Al and NH)", "what_changes": "the proton's relay", "about": "These values are gathered from the members' own records, and the series may have further members that aren't given here. A pair of members is compared in the methods that have both. The methods disagree on it if two put it in opposite orders, each by more than any stated margin, and it's otherwise too close to tell if one is within that margin. Signs are counted likewise. A percentage is null where the mean size is within the margin. Agreement between methods doesn't show that they're right.", "quantities": [{"quantity": "the adsorption energy, in eV", "methods_and_checks": ["Plane-wave PAW DFT on slabs in VASP 6.6.1, with no zero-point terms. A learned potential proposed the structures, r²SCAN+rVV10 converged them, and any other method is a single point on those. This sort of step hasn't been checked against measurements. Where 17 saddles from the same search were set against experiments, mostly for small molecules on silicon and metals, r²SCAN+rVV10's energy from the gas was off by 0.38 eV on average (70% of their mean size), and too low in 16. These checks, and any counts of repeated searches, are from calculations in our DFT code, another code. The quickest 26 of 28 steps that were searched afresh in both codes had the same sort of outcome, though in one a search found only a part of the path. Their r²SCAN+rVV10 barriers and other energies differed by a mean 0.018 eV (under 2%), and by at most 0.05 eV but for two reaction energies (0.13 and 0.28 eV), whose searches probably found different products. The other 2 weren't compared. RPBE has no dispersion term, so can put a state that dispersion binds, as it does a large adsorbed molecule, far too high. The methods' agreement is therefore also counted without it."], "members": [{"member": "HF", "note": "Its own record lists a doubt. Its path starts with one bond already parted, for which no saddle was located.", "r²SCAN+rVV10": -1.62, "HSE06-D3(BJ)": -1.46, "rev-vdW-DF2": -1.47, "RPBE": -0.73}, {"member": "NH₃", "note": "Its own record lists a doubt. Its path starts with one bond already parted, for which no saddle was located.", "r²SCAN+rVV10": -1.28, "HSE06-D3(BJ)": -1.17, "rev-vdW-DF2": -1.19, "RPBE": -0.49}], "agreement": {"margin": 0.03, "all methods but RPBE": {"on_each_member's_sign": {"agree": 2, "disagree": 0}, "on_each_pair's_order": {"agree": 1, "disagree": 0}}, "all methods": {"on_each_member's_sign": {"agree": 2, "disagree": 0}, "on_each_pair's_order": {"agree": 1, "disagree": 0}}, "HSE06-D3(BJ) against r²SCAN+rVV10": {"on_each_member's_sign": {"agree": 2, "disagree": 0}, "on_each_pair's_order": {"agree": 1, "disagree": 0}, "mean_difference": 0.135, "mean_absolute_difference_as_percent_of_the_mean_size": 9.3, "mean_absolute_difference_in_changes_between_members_as_percent_of_their_mean_size": 14.7}, "rev-vdW-DF2 against r²SCAN+rVV10": {"on_each_member's_sign": {"agree": 2, "disagree": 0}, "on_each_pair's_order": {"agree": 1, "disagree": 0}, "mean_difference": 0.12, "mean_absolute_difference_as_percent_of_the_mean_size": 8.3, "mean_absolute_difference_in_changes_between_members_as_percent_of_their_mean_size": 17.6}, "RPBE against r²SCAN+rVV10": {"on_each_member's_sign": {"agree": 2, "disagree": 0}, "on_each_pair's_order": {"agree": 1, "disagree": 0}, "mean_difference": 0.84, "mean_absolute_difference_as_percent_of_the_mean_size": 57.9, "mean_absolute_difference_in_changes_between_members_as_percent_of_their_mean_size": 29.4}}}]}